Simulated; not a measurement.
{"formula": "Sr3HfRuO7", "space_group": "I4mm", "property": "phonon spectrum", "method": {"name": "harmonic phonons by finite displacements in r²SCAN", "program": "Our DFT code for the forces and phonopy 4.13 for the interpolation, with our own scripts for the force constants and sums", "known_error": "In our tests of r²SCAN, 11 of 136 crystals with a measured structure had an imaginary mode, and in 7 crystals whose lowest mode was at 20i to 73i cm⁻¹, VASP's lay within 9 cm⁻¹ of it."}, "notes": ["The force constants are from frozen waves at 10 distinct wavevectors, on a superlattice that is at least 11 Å across.", "The electrons are smeared by 0.15 eV, which weakens any anomaly that comes from the Fermi surface.", "The zone's boundary is listed only where a wave doubles the cell.", "The k-points can move a metal's low modes far: in our tests a denser mesh raised one by half in one metal, and made a large imaginary one real in another.", "The spectrum is that of this magnetic state, and weak moments that the real metal lacks could hide an instability.", "The dispersion's lines are in the reciprocal axes of the conventional cell, and run from Γ up to the wave that doubles the primitive cell.", "A negative frequency is an imaginary one.", "Wavevectors q are in the reciprocal axes of the conventional cell.", "The values leave out spin–orbit coupling.", "The remaining notes are on the crystal's structure and ground state.", "Without a U, r²SCAN can turn an insulating oxide or halide with moments into a metal.", "The magnetic orders were compared without spin–orbit coupling, which is strong on Ru, and can change which is lowest.", "r²SCAN can give a metal moments that are too large, or that the real one lacks, and can choose the wrong order."], "caution": "Some of these results are doubtful; see the notes after them.", "values": {"has_imaginary_modes": true, "most_imaginary_frequency_cm-1": -173, "most_imaginary_at": "q = (1/2, 1/2, 1/2)", "highest_frequency_cm-1": 930, "optical_frequencies_at_gamma_cm-1": [71, 71, 75, 75, 98, 98, 117, 117, 129, 163, 164, 166, 166, 178, 183, 203, 203, 224, 224, 245, 245, 273, 276, 291, 291, 382, 490, 490, 515, 606, 673, 673, 718], "frequencies_at_zone_boundary_cm-1": {"q = (1/2, 1/2, 0)": [-173, -116, -91, -20, 47, 73, 96, 97, 101, 107, 123, 127, 134, 147, 170, 181, 197, 219, 256, 269, 269, 312, 317, 331, 337, 353, 369, 371, 407, 480, 504, 548, 581, 610, 745, 930], "q = (1/2, 0, 1/2)": [-82, 69, 73, 85, 92, 92, 96, 100, 112, 118, 126, 145, 156, 158, 200, 207, 213, 218, 229, 237, 241, 254, 263, 295, 302, 326, 355, 358, 405, 482, 493, 523, 569, 614, 667, 885], "q = (0, 0, 1)": [42, 42, 55, 55, 77, 77, 88, 99, 99, 108, 117, 117, 136, 162, 162, 165, 185, 198, 198, 199, 233, 233, 239, 243, 243, 273, 290, 290, 377, 488, 490, 490, 603, 673, 673, 733]}, "dispersion_cm-1": {"(ζ, 0, 0)": {"ζ = 0": [0, 0, 0, 71, 71, 75, 75, 98, 98, 117, 117, 129, 163, 164, 166, 166, 178, 183, 203, 203, 224, 224, 245, 245, 273, 276, 291, 291, 382, 490, 490, 515, 606, 673, 673, 718], "ζ = 1/2": [-82, 69, 73, 85, 92, 93, 93, 100, 107, 125, 127, 145, 146, 169, 202, 206, 211, 213, 229, 239, 241, 254, 263, 295, 302, 326, 355, 358, 405, 482, 493, 523, 569, 614, 667, 885], "ζ = 1": [42, 42, 55, 55, 77, 77, 88, 99, 99, 108, 117, 117, 136, 162, 162, 165, 185, 198, 198, 199, 233, 233, 239, 243, 243, 273, 290, 290, 377, 488, 490, 490, 603, 673, 673, 733]}, "(ζ, ζ, 0)": {"ζ = 0": [0, 0, 0, 71, 71, 75, 75, 98, 98, 117, 117, 129, 163, 164, 166, 166, 178, 183, 203, 203, 224, 224, 245, 245, 273, 276, 291, 291, 382, 490, 490, 515, 606, 673, 673, 718], "ζ = 1/4": [-105, 40, 64, 69, 71, 84, 85, 95, 96, 105, 117, 118, 142, 145, 148, 165, 174, 201, 201, 223, 236, 245, 268, 293, 304, 314, 328, 352, 375, 476, 504, 530, 558, 603, 714, 875], "ζ = 1/2": [-173, -116, -91, -20, 47, 73, 96, 97, 101, 107, 123, 127, 134, 147, 170, 181, 197, 219, 256, 269, 269, 312, 317, 331, 337, 353, 369, 371, 407, 480, 504, 548, 581, 610, 745, 930]}, "(0, 0, ζ)": {"ζ = 0": [0, 0, 0, 71, 71, 75, 75, 98, 98, 117, 117, 129, 163, 164, 166, 166, 178, 183, 203, 203, 224, 224, 245, 245, 273, 276, 291, 291, 382, 490, 490, 515, 606, 673, 673, 718], "ζ = 1/2": [25, 25, 51, 65, 65, 76, 76, 99, 99, 117, 117, 127, 144, 164, 164, 165, 182, 192, 200, 200, 229, 229, 245, 245, 261, 273, 290, 290, 380, 490, 490, 501, 604, 673, 673, 726], "ζ = 1": [42, 42, 55, 55, 77, 77, 88, 99, 99, 108, 117, 117, 136, 162, 162, 165, 185, 198, 198, 199, 233, 233, 239, 243, 243, 273, 290, 290, 377, 488, 490, 490, 603, 673, 673, 733]}}, "density_of_states": {"bin_width_cm-1": 50, "percent_of_modes": [1, 16, 16, 11, 11, 9, 7, 4, 1, 4, 4, 4, 2, 2, 1, 0, 0, 1, 1], "percent_imaginary": 3.5}, "mean_frequency_cm-1": null, "zero_point_energy_meV_per_atom": null, "vibrational_entropy_J_per_K_mol_atoms": null, "isochoric_heat_capacity_J_per_K_mol_atoms": null}, "structure": {"cell": {"a": 4.024, "c": 20.653}, "sites": [["Sr", "2a", 0, 0, 0], ["Sr", "2a", 0, 0, 0.1782], ["Sr", "2a", 0, 0, 0.3708], ["Hf", "2a", 0, 0, 0.7814], ["Ru", "2a", 0, 0, 0.5836], ["O", "2a", 0, 0, 0.4873], ["O", "2a", 0, 0, 0.6801], ["O", "2a", 0, 0, 0.8821], ["O", "4b", 0, 0.5, 0.0855], ["O", "4b", 0, 0.5, 0.28]], "relaxed_in": "r²SCAN", "starting_structure": "a calculated one, made by putting other elements into a structure from the Materials Project or the Crystallography Open Database and relaxing it with the learned potential PET-OMat"}, "ground_state": {"method": "r²SCAN", "program": "our DFT code", "energy_above_hull_meV_per_atom": 44, "magnetic_order": "ferromagnetic", "kind_of_order_is_decided_in_this_method": false}, "notes_on_the_results": {"notes": ["The imaginary modes weren't calculated again with more k-points, although too few can make one where the bands are steep.", "There are imaginary modes at 7 of the 10 wavevectors that were calculated. The lowest calculated mode is 173i cm⁻¹ at q = (1/2, 1/2, 1/2). It has 100% of its kinetic energy on O, and moves the atoms mostly perpendicular to c. O moves furthest. So in r²SCAN the crystal would distort at 0 K, but that functional can invent such a mode in a magnetic metal. In our test it gave a stable ferromagnet (hcp Co) a mode of about 250i cm⁻¹ in two codes, where PBEsol has a real one at 266 cm⁻¹.", "The sums over the modes don't count as values, since they need every mode to be real. With every imaginary mode, which is 3.5% of all, taken as a real one of the same size, the sums over the zone give a mean frequency of 266 cm⁻¹, a zero-point energy of 49.5 meV per atom, and at 298 K an entropy of 27.6 and a heat capacity of 21.1 J/(K·mol of atoms). The lowest gap in the spectrum runs from 408 to 457 cm⁻¹.", "It's calculated as a metal, without LO–TO splitting, so if the real crystal has a gap, the top of each band of modes may be too low.", "The forces are those of its calculated ferromagnetic order at 0 K.", "The remaining notes are on the crystal's structure and ground state.", "The magnetic order is undecided, since the lowest states are too close to rank with confidence."]}, "run_times": {"this_property": ["Our DFT code, r²SCAN single point, 139 runs (spin-polarised): from 34 s (12 atoms, 576 k-points) to 15 min (48 atoms, 144 k-points) on 16 vCPUs, summing to 13 h.", "phonopy, phonon spectrum and thermal properties from given force constants (12 atoms): 2 s on 4 vCPUs (AMD EPYC).", "phonopy, phonon density of states from given force constants (12 atoms): 2 s on 4 vCPUs (AMD EPYC).", "phonopy, phonon dispersion from given force constants (12 atoms): 2 s on 4 vCPUs (AMD EPYC).", "Together these used 209 vCPU-hours."]}}